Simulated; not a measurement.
{"formula": "Rb3CeV2O8", "space_group": "P-3m1", "property": "relaxed structure and formation energy", "method": {"name": "r²SCAN+U (U = 1 eV on Ce and 1 eV on V)", "program": "dft", "known_error": "On oxides and halides of Ce and uranium in our tests, it missed measured formation enthalpies by 0.04 eV per atom on average."}, "notes": ["A learned potential took the relaxation's first steps, and DFT finished it. No distortion of lower symmetry was looked for, except any that an order of spins or orbitals brings, so the crystal may be unstable against one.", "The hull is built from a list of measured and predicted phases of these elements, in the same method. Most of those were relaxed by a learned potential and then loosely by DFT, which in a few left the potential's cell as it was.", "The energies of the metals with a U, and of O₂, F₂ and Cl₂, each have a shift that is fitted to measured formation enthalpies.", "A label such as Rb1 counts that element's sites, in the structure's order.", "The formation energy is relative to bcc Rb, Ce's fitted energy, V's fitted energy and O₂'s fitted energy.", "Our list of phases has no other structure of this formula, so none was compared.", "The electrons with a U may settle in several states, and this is the lowest that a search found in this cell. The moment on Ce is the spin alone, without the orbital moment, which opposes the spin and is usually larger.", "In our tests on UO₂, CeO₂ and CeF₃, the gap in r²SCAN+U was about 1 to 3 eV too narrow (against the measured gaps in Chen and Kaltsoyannis, J. Phys. Chem. C 126, 11426, 2022; Lukens et al., Chemical Science, 2023; and Itoh et al., Journal of Luminescence, 2009).", "r²SCAN+U can choose the wrong magnetic order, or give one to a crystal that really has none."], "caution": "Some of these results are doubtful; see the notes after them.", "values": {"formation_energy_eV_per_atom": -2.707, "energy_above_hull_meV_per_atom": 0, "band_gap_eV": 1.01, "gap_is_direct": true, "least_direct_gap_eV": 1.01, "density_g_per_cm3": 4.05, "volume_Å3_per_atom": 18.35, "magnetic_order": "ferromagnetic", "kind_of_order_is_decided_in_this_method": false, "net_moment_μB_per_formula_unit": 1.0, "dimensions_of_bonding": 3, "is_polar": false, "nearest_neighbours_Å": {"V–O": 1.65, "Ce–O": 2.37, "Rb–O": 2.71}, "neighbours": {"Rb1": "12 O (6 at 3.17 and 6 at 3.55 Å)", "Rb2": "10 O (1 at 2.71, 6 at 3.07 and 3 at 3.38 Å)", "Ce": "6 O at 2.37 Å [CeO₆ octahedron]", "V": "4 O (1 at 1.65 and 3 at 1.74 Å) [VO₄ tetrahedron]", "O1": "1 V at 1.65 Å and 4 Rb (1 at 2.71 and 3 at 3.55 Å)", "O2": "1 V at 1.74 Å, 1 Ce at 2.37 Å and 4 Rb (2 at 3.07, 1 at 3.17 and 1 at 3.38 Å)"}, "shortest_distances_of_other_pairs_Å": {"Rb–V": 3.56, "Rb–Ce": 3.86}, "lowest_mixture_of_other_formulas": [{"formula": "Rb4V2O7", "space_group": "C2/m", "share_of_atoms": 0.696, "formation_energy_eV_per_atom": -2.38, "structure_is_by_analogy": true}, {"formula": "CeO2", "space_group": "Fm-3m", "share_of_atoms": 0.107, "formation_energy_eV_per_atom": -3.768, "structure_is_from": "the Materials Project"}, {"formula": "CeVO4", "space_group": "I4_1/amd", "share_of_atoms": 0.107, "formation_energy_eV_per_atom": -3.202}, {"formula": "CeVO3", "space_group": "P2_1/c", "share_of_atoms": 0.089, "formation_energy_eV_per_atom": -3.247, "structure_is_from": "the Materials Project"}], "energy_above_that_mixture_meV_per_atom": -12}, "structure": {"cell": {"a": 6.123, "c": 7.912}, "sites": [["Rb", "1a", 0, 0, 0], ["Rb", "2d", "1/3", "2/3", 0.3057], ["Ce", "1b", 0, 0, 0.5], ["V", "2d", "1/3", "2/3", 0.755], ["O", "2d", "1/3", "2/3", 0.9633], ["O", "6i", 0.1794, 0.8206, 0.6793]], "relaxed_in": "r²SCAN+U (U = 1 eV on Ce and 1 eV on V)", "before_relaxation": {"source": "a calculated one from the Alexandria database", "space_group": "P-3m1", "cell": {"a": 6.179, "c": 8.06}, "sites": [["Rb", "1a", 0, 0, 0], ["Rb", "2d", "1/3", "2/3", 0.2967], ["Ce", "1b", 0, 0, 0.5], ["V", "2d", "1/3", "2/3", 0.7476], ["O", "2d", "1/3", "2/3", 0.9565], ["O", "6i", 0.177, 0.823, 0.6722]]}}, "notes_on_the_results": {"notes": ["The lowest orders that were compared lie within 1 meV per magnetic atom of each other, so in this method the crystal would order only below about 10 K, if at all, unless other pairs of spins couple more strongly.", "Through its 6 O, Ce shares corners with 6 V. Through its 4 O, V shares corners with 3 Ce. That count leaves out Rb.", "The relaxed crystal is itself among the listed phases, one built by analogy with a form of Rb₃HoV₂O₈.", "The magnetic order is undecided, since the lowest states are too close to rank with confidence.", "Occupations of the f and d shells' natural orbitals, out of 1 for each spin, with U = 1 eV on Ce and 1 eV on V: Ce, majority 1.00, 0.03 × 3, 0.01 × 3 and minority 0.03 × 3, 0.01 × 3, 0.00; V, 0.37, 0.35 × 2, 0.29 × 2 in both spins.", "The band gap is direct, at Γ. Both edges of the gap belong to the majority spin. The valence bands are as high at K, to within 0.01 eV."]}, "run_times": {"relaxation_and_ground_state": ["The learned potential PET-OMat, first guess at the structure, which DFT may not use (14 atoms): 7 s on 4 vCPUs (AMD EPYC).", "r²SCAN+U single point, 9 runs: from 11 s (14 atoms, 36 k-points, light settings) to 73 s (14 atoms, 144 k-points, spin-polarised) on 4 vCPUs (Intel Xeon), summing to 4.8 min.", "r²SCAN+U single point, 3 runs (28 atoms, spin-polarised): from 8 s (18 k-points, light settings) to 28 s (72 k-points) on 16 vCPUs (AMD EPYC), summing to 46 s.", "r²SCAN+U search for the lowest filling of the orbitals, 2 runs (14 atoms, 18 k-points, spin-polarised, light settings): 15 to 16 s each on 4 vCPUs (Intel Xeon).", "r²SCAN+U relaxation (14 atoms, 100 k-points, spin-polarised, 7 steps): 59 s on 16 vCPUs (Intel Xeon).", "r²SCAN+U single point with band energies, 2 runs (14 atoms, 144 k-points, spin-polarised): 14 s (bands at 7 k-points) and 20 s (bands at 39 k-points) on 16 vCPUs (Intel Xeon).", "Together these used 59 vCPU-minutes."]}}